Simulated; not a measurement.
{"formula": "TbPt2Si", "space_group": "Pnma", "property": "electric field gradients and quadrupole couplings", "method": {"name": "r²SCAN", "program": "our DFT code", "known_error": "These runs use's own PAW data, which differ from the ground state's."}, "notes": ["The gradients are for atoms at rest. Vzz is the tensor's principal value of largest size.", "Spin–orbit coupling is left out, which can move the gradients at and beside Pt. In our tests it moved some heavy elements' by next to nothing, and Bi's in Bi₂Se₃ by over half.", "We haven't compared a gradient at Pt with measurement, so the known error doesn't cover it.", "In our tests on five metals of lanthanides with 4f in the core, each relaxed in both codes, our DFT code's and VASP's gradients at atoms other than the lanthanide and Pt differed by up to a quarter, and small ones and their asymmetries by more.", "The remaining notes are on the crystal's structure and ground state.", "Tb is calculated as trivalent, with its 4f electrons held in the core, so their moment and levels are left out. Its PAW file is pslibrary's, regenerated with an added f projector that was set by agreement with VASP.", "The ground state's values with spin–orbit coupling are our DFT code's without it, plus the changes that VASP finds in r²SCAN, since our DFT code can't add it with our PAW files that hold 4f electrons in the core."], "caution": "Some of these results are doubtful; see the notes after them.", "values": {"sites": {"Tb": {"Vzz_1e21_V_per_m2": null}, "Pt": {"Vzz_1e21_V_per_m2": -17.6, "asymmetry": 0.44, "Vzz_axis": "towards a neighbouring Pt"}, "Si": {"Vzz_1e21_V_per_m2": 1.88, "asymmetry": 0.36}}}, "structure": {"cell": {"a": 7.32, "b": 6.916, "c": 5.531}, "sites": [["Tb", "4c", 0.0266, 0.25, 0.138], ["Pt", "8d", 0.1802, 0.051, 0.5907], ["Si", "4c", 0.378, 0.25, 0.862]], "relaxed_in": "r²SCAN", "starting_structure": "a calculated one from the Materials Project"}, "ground_state": {"method": "r²SCAN", "program": "our DFT code", "energy_above_hull_meV_per_atom": 0, "magnetic_order_without_4f_moments": "none"}, "notes_on_the_results": {"notes": ["In 10²¹ V/m², Vzz comes out as −9.29 (asymmetry 0.25) at Tb. That isn't given as a value, since the 4f electrons are frozen as a round shell, which leaves out their own gradient.", "By Löwdin's projections in our DFT code, Pt's d orbitals hold 8.99 electrons, and dxy + dx²−y² − (dxz + dyz)/2 − dz² is +0.11, with z along the axis of Vzz. These counts move charge from anions to cations, so they compare only between sites with like neighbours, and to about 0.03 electron. A positive imbalance makes Vzz more positive, but uneven p orbitals, which aren't counted, often outweigh it.", "The gradient at Pt is what is left of large parts that cancel.", "At Si, a coarser mesh of k-points may change the gradient by up to a quarter, or by 0.04 × 10²¹ V/m² where it is small."]}, "run_times": {"this_property": ["Our DFT code, r²SCAN single point with electric field gradients (16 atoms, 672 k-points): 3.1 min on 4 vCPUs (Intel Xeon).", "Our DFT code, r²SCAN single point with electric field gradients on a coarser k-mesh as a check (16 atoms, 336 k-points): 64 s on 4 vCPUs (Intel Xeon).", "Our DFT code, r²SCAN single point (16 atoms, 336 k-points): 21 s on 16 vCPUs (AMD EPYC).", "Together these used 22 vCPU-minutes."]}}